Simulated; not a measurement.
{"formula": "Sc6PtBi2", "space_group": "P-62m", "property": "relaxed structure and formation energy", "method": {"name": "r²SCAN", "program": "our DFT code", "known_error": "On compounds other than oxides and halides in our tests, it missed measured formation enthalpies by 0.06 eV per atom and volumes by 1.6% on average. Its competing phases and elements may have used any of our builds. Put on one zero, their energies agreed within 0.13 meV per atom in nine of ten, but about one magnetic run in fifty ended in another state."}, "notes": ["A learned potential took the relaxation's first steps, and DFT finished it. No distortion of lower symmetry was looked for, except any that an order of spins or orbitals brings, so the crystal may be unstable against one.", "The values with spin–orbit coupling rest on a further run, with no atom moved and the spins started along c. All the others leave it out. In our tests on six compounds, our DFT code and VASP differed by 0.01 eV per atom on average in the coupling's effect on the formation energy.", "The hull is built from a list of measured and predicted phases of these elements, in the same method. Most of those were relaxed by a learned potential and then loosely by DFT, which in a few left the potential's cell as it was.", "In our tests the cohesive energies of 22 transition metals missed by 0.4 eV per atom on average, and a compound carries its elements' errors in proportion.", "Without spin–orbit coupling, which lowers free atoms of Tl, Pb, Bi and Po, the cohesive energy is too high.", "The states at the Fermi level are averaged over about 0.1 eV.", "A label such as Sc1 counts that element's sites, in the structure's order.", "The formation energy is relative to hcp Sc (ferromagnetic in r²SCAN, unlike the real metal; the moments lower that metal by about 40 meV per Sc atom), fcc Pt and rhombohedral Bi.", "Our list of phases has no other structure of this formula, so none was compared.", "r²SCAN can give a metal moments that are too large, or that the real one lacks, and can choose the wrong order."], "values": {"formation_energy_eV_per_atom": -0.776, "energy_above_hull_meV_per_atom": 14, "cohesive_energy_eV_per_atom": 4.6, "band_gap_eV": 0.0, "states_at_fermi_level_per_eV_per_atom": 0.67, "unenhanced_sommerfeld_coefficient_mJ_per_K2_per_mol_of_atoms": 1.58, "density_g_per_cm3": 6.94, "volume_Å3_per_atom": 23.46, "magnetic_order": "ferromagnetic", "kind_of_order_is_decided_in_this_method": true, "net_moment_μB_per_formula_unit": 4.22, "formation_energy_with_spin_orbit_eV_per_atom": -0.756, "band_gap_with_spin_orbit_eV": 0.0, "states_at_fermi_level_with_spin_orbit_per_eV_per_atom": 0.68, "dimensions_of_bonding": 3, "is_polar": false, "nearest_neighbours_Å": {"Sc–Pt": 2.73, "Sc–Bi": 3.05}, "neighbours": {"Sc1": "1 Pt at 3.06 Å, 4 Bi at 3.13 Å and 6 Sc (4 at 3.33 and 2 at 3.52 Å)", "Sc2": "2 Pt at 2.73 Å (94° apart), 2 Bi at 3.05 Å and 8 Sc (2 at 3.23, 4 at 3.33 and 2 at 3.52 Å)", "Pt": "9 Sc (6 at 2.73 and 3 at 3.06 Å) [tricapped trigonal prism]", "Bi": "9 Sc (3 at 3.05 and 6 at 3.13 Å)"}, "shortest_distances_of_other_pairs_Å": {"Pt–Pt": 3.98, "Bi–Bi": 3.98}, "lowest_mixture_of_other_formulas": [{"formula": "Sc2Bi", "space_group": "P4/nmm", "share_of_atoms": 0.667, "formation_energy_eV_per_atom": -0.66, "structure_is_by_analogy": true}, {"formula": "Sc2Pt", "space_group": "Pnma", "share_of_atoms": 0.333, "formation_energy_eV_per_atom": -1.047, "structure_is_from": "the Materials Project"}], "energy_above_that_mixture_meV_per_atom": 14}, "structure": {"cell": {"a": 7.825, "c": 3.982}, "sites": [["Sc", "3f", 0.3911, 0, 0], ["Sc", "3g", 0.7619, 0, 0.5], ["Pt", "1a", 0, 0, 0], ["Bi", "2d", "1/3", "2/3", 0.5]], "relaxed_in": "r²SCAN", "before_relaxation": {"source": "a calculated one from the Alexandria database", "space_group": "P-62m", "cell": {"a": 7.89, "c": 3.934}, "sites": [["Sc", "3f", 0.386, 0, 0], ["Sc", "3g", 0.76, 0, 0.5], ["Pt", "1a", 0, 0, 0], ["Bi", "2d", "1/3", "2/3", 0.5]]}}, "run_times": {"relaxation_and_ground_state": ["The learned potential PET-MAD, first guess at the structure, which DFT may not use (9 atoms): 14 s on 4 vCPUs (AMD EPYC).", "Our DFT code, r²SCAN single point, 7 runs (9 atoms): from 12 s (250 k-points, light settings) to 77 s (250 k-points, spin-polarised, light settings) on 4 vCPUs (AMD EPYC), summing to 4.6 min.", "Our DFT code, r²SCAN single point, 9 runs (spin-polarised): from 15 s (18 atoms, 5×5×5 k-mesh, light settings) to 1.9 min (18 atoms, 312 k-points) on 16 vCPUs (AMD EPYC), summing to 6.2 min.", "Our DFT code, r²SCAN relaxation, 2 runs (spin-polarised): 21 s (9 atoms, 225 k-points, 5 steps) and 61 s (18 atoms, 96 k-points, 4 steps) on 16 vCPUs (AMD EPYC).", "Our DFT code, r²SCAN single point with band energies (9 atoms, 624 k-points, bands at 128 k-points, spin-polarised): 38 s on 16 vCPUs (AMD EPYC).", "Our DFT code, r²SCAN single point with density of states (9 atoms, 128 k-points, 1,024-point k-mesh for the density of states, spin-polarised): 21 s on 16 vCPUs (AMD EPYC).", "Our DFT code, r²SCAN+SOC single point with density of states (9 atoms, 128 k-points, 1,024-point k-mesh for the density of states): 44 s on 16 vCPUs (AMD EPYC).", "Together these used 2.8 vCPU-hours."]}}